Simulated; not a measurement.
{"formula": "MgMnF4", "space_group": "Cm", "property": "magnetic ground state among collinear orders", "method": {"name": "r²SCAN+U (U = 1.7 eV on Mn)", "program": "dft", "known_error": "On oxides and halides with a U in our tests, it told rightly whether a magnet has a net moment or is an antiferromagnet in 158 of 184, missed measured ordered moments by 0.3 μB on average, and gave an order to 10 of 11 that really have none. Its competing phases and elements may have used any of our builds. Put on one zero, their energies agreed within 0.13 meV per atom in nine of ten, but about one magnetic run in fifty ended in another state."}, "notes": ["The moments are spins alone, and a site's is that within a sphere whose radius is about 0.4 of its atom's shortest bond.", "In our tests on five chlorides and bromides, the gap in r²SCAN with a U was up to 1.5 eV too narrow. We have tested no fluoride, whose gap may be several eV too narrow."], "caution": "Some of these results are doubtful; see the notes after them.", "values": {"magnetic_order": "antiferromagnetic", "kind_of_order_is_decided_in_this_method": true, "net_moment_μB_per_formula_unit": 0.0, "site_moments_μB": {"Mn": [4.19, -4.19]}, "list_of_orders": [{"order": "the ground state's order (spins opposed in all of the Mn–Mn pairs at 3.47 Å, all at 3.59 Å and all at 5.36 Å)", "energy_meV_per_magnetic_atom": -10.5}, {"order": "spins opposed in all of the Mn–Mn pairs at 3.47 Å, all at 3.59 Å and none at 5.36 Å", "energy_meV_per_magnetic_atom": -10.3}, {"order": "spins opposed in all of the Mn–Mn pairs at 3.47 Å, none at 3.59 Å and all at 5.36 Å", "energy_meV_per_magnetic_atom": -5.5}, {"order": "spins opposed in all of the Mn–Mn pairs at 3.47 Å, none at 3.59 Å and none at 5.36 Å", "energy_meV_per_magnetic_atom": -5.4}, {"order": "parallel spins", "energy_meV_per_magnetic_atom": 0}]}, "structure": {"cell": {"a": 7.172, "b": 7.113, "c": 6.311, "beta": 121.94}, "sites": [["Mg", "2a", 0, 0, 0], ["Mg", "2a", 0.4398, 0, 0.8794], ["Mn", "4b", -0.009, 0.2564, 0.442], ["F", "2a", 0.1152, 0, 0.7762], ["F", "2a", 0.327, 0, 0.2611], ["F", "2a", 0.6716, 0, 0.7707], ["F", "2a", 0.9182, 0, 0.2637], ["F", "4b", 0.0427, 0.2806, 0.1071], ["F", "4b", 0.322, 0.2075, 0.621]], "relaxed_in": "r²SCAN+U (U = 1.7 eV on Mn)", "starting_structure": "a calculated one from the Materials Project"}, "ground_state": {"method": "r²SCAN+U", "program": "dft", "energy_above_hull_meV_per_atom": 58}, "notes_on_the_results": {"notes": ["By their coarse meshes of k-points, the list's energies can be several meV off.", "The crystal's relaxation moved far from the starting structure.", "Another structure of this formula, one from Alexandria in space group P2_1/c, lies 51 meV per atom below the crystal.", "Spins are opposed in all of the Mn–Mn pairs at 3.47 Å and in all at 3.59 Å. The spins form alternating (110) layers, 2.4 Å apart.", "This is the lowest state found from nine collinear starts. The list's distances and energies, per Mn, are from rougher runs with fewer k-points, on the structure relaxed from parallel spins. With the two compared states relaxed and with the full k-points, this state lies 10.8 meV per Mn below parallel spins. The list leaves out further states, from −5.3 up."]}}